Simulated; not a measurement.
{"formula": "Zr5Ni4P4", "space_group": "I4/m", "property": "relaxed structure and formation energy", "method": {"name": "r²SCAN", "program": "dft", "known_error": "On compounds other than oxides and halides in our tests, it missed measured formation enthalpies by 0.06 eV per atom and volumes by 1.6% on average. Its competing phases and elements may have used any of our builds. Put on one zero, their energies agreed within 0.13 meV per atom in nine of ten, but about one magnetic run in fifty ended in another state."}, "notes": ["A learned potential took the relaxation's first steps, and DFT finished it. No distortion of lower symmetry was looked for, except any that an order of spins or orbitals brings, so the crystal may be unstable against one.", "The hull is built from a list of measured and predicted phases of these elements, in the same method. Most of those were relaxed by a learned potential and then loosely by DFT, which in a few left the potential's cell as it was.", "In our tests the cohesive energies of 22 transition metals missed by 0.4 eV per atom on average, and a compound carries its elements' errors in proportion.", "The states at the Fermi level are averaged over about 0.1 eV.", "A label such as Zr1 counts that element's sites, in the structure's order.", "The formation energy is relative to ω-Zr (lower in r²SCAN than its usual form), ferromagnetic fcc Ni and black P (measured enthalpies usually start from red P or else from white P, which lies higher).", "Our list of phases has no other structure of this formula, so none was compared."], "values": {"formation_energy_eV_per_atom": -1.121, "energy_above_hull_meV_per_atom": 79, "cohesive_energy_eV_per_atom": 5.78, "band_gap_eV": 0.0, "states_at_fermi_level_per_eV_per_atom": 0.65, "unenhanced_sommerfeld_coefficient_mJ_per_K2_per_mol_of_atoms": 1.54, "density_g_per_cm3": 7.03, "volume_Å3_per_atom": 14.8, "magnetic_order": "none", "dimensions_of_bonding": 3, "is_polar": false, "nearest_neighbours_Å": {"Ni–P": 2.27, "Zr–P": 2.7}, "neighbours": {"Zr1": "4 P at 2.77 Å and 10 Zr (8 at 3.07 and 2 at 3.63 Å)", "Zr2": "5 P (2 at 2.70 and 3 at 2.73 Å), 4 Ni (2 at 2.90, 1 at 2.91 and 1 at 3.00 Å) and 8 Zr at 3.07 to 3.63 Å", "Ni": "3 P (2 at 2.27 and 1 at 2.34 Å), 5 Ni (4 at 2.65 and 1 at 2.74 Å) and 4 Zr (2 at 2.90, 1 at 2.91 and 1 at 3.00 Å)", "P": "3 Ni (2 at 2.27 and 1 at 2.34 Å) and 6 Zr (2 at 2.70, 3 at 2.73 and 1 at 2.77 Å)"}, "lowest_mixture_of_other_formulas": [{"formula": "ZrNiP", "space_group": "P6_3/mmc", "share_of_atoms": 0.692, "formation_energy_eV_per_atom": -1.253, "structure_is_from": "our own calculations"}, {"formula": "Zr2NiP", "space_group": "P2_1/m", "share_of_atoms": 0.308, "formation_energy_eV_per_atom": -1.082, "structure_is_from": "the Materials Project"}], "energy_above_that_mixture_meV_per_atom": 79}, "structure": {"cell": {"a": 10.304, "c": 3.625}, "sites": [["Zr", "2a", 0, 0, 0], ["Zr", "8h", 0.2972, 0.3701, 0], ["Ni", "8h", 0.1068, 0.579, 0], ["P", "8h", 0.0554, 0.2626, 0]], "relaxed_in": "r²SCAN", "before_relaxation": {"source": "a calculated one, made by putting other elements into a structure from the Materials Project or the Crystallography Open Database and relaxing it with the learned potential PET-OMat", "space_group": "I4/m", "cell": {"a": 10.326, "c": 3.637}, "sites": [["Zr", "2a", 0, 0, 0], ["Zr", "8h", 0.2988, 0.3702, 0], ["Ni", "8h", 0.1053, 0.5809, 0], ["P", "8h", 0.0561, 0.2622, 0]]}}, "notes_on_the_results": {"notes": ["Through its 4 P, Zr1 shares edges with 8 Zr, and corners with 4 Zr (Zr–P–Zr 126°) and 12 Ni. Through its 5 P, Zr2 shares edges with 8 Zr and 4 Ni, and corners with 9 Zr (Zr–P–Zr 126 to 138°) and 7 Ni. Through its 3 P, Ni shares edges with 4 Zr, and corners with 10 Zr and 6 Ni (Ni–P–Ni 70 to 106°).", "No lower state came from starting with parallel or opposed spins."]}, "run_times": {"relaxation_and_ground_state": ["The learned potential PET-OMat, first guess at the structure, which DFT may not use (13 atoms): 8 s on 4 vCPUs (Intel Xeon).", "r²SCAN single point, 11 runs: from 9 s (13 atoms, 192 k-points, light settings) to 49 s (13 atoms, 160 k-points, spin-polarised, light settings) on 4 vCPUs, summing to 4.7 min.", "r²SCAN single point (26 atoms, 96 k-points, spin-polarised, light settings): 63 s on 16 vCPUs (Intel Xeon).", "r²SCAN relaxation (13 atoms, 192 k-points, 5 steps): 21 s on 4 vCPUs (Intel Xeon 6975P-C).", "r²SCAN single point with band energies (13 atoms, 324 k-points, bands at 195 k-points): 13 s on 16 vCPUs (Intel Xeon).", "Together these used 41 vCPU-minutes."]}}